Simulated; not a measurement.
{"step": "Ru(chd)(CO)3* → Ru(cyclo[CH2CHCHCHCHCH])(CO)3* + H*", "covered_by": "NH*, 6 in the cell, or 3.8 a nm²", "abbreviations": {"chd": "1,3-cyclohexadiene, C6H8"}, "face": "Ru(0001)", "about": "Part of a network of reactions for the thermal atomic layer deposition of Ru on itself. The slab was cut from the crystal at rev-vdW-DF2's lattice (a = 2.711, c = 4.276 Å), and is 6.4 Å thick, with its lowest 50% of atoms held. In rev-vdW-DF2's tests of this slab with Cl, CO and an adatom, a finer k-mesh than the energies' moved an energy of adsorption by up to 0.01 eV (0.5%), a wider cell (where the site was the same) by 0.01 eV (0.6%), and more held layers by 0.07 eV (3.3%), where the percentages are of those energies' mean size.", "method": "Plane-wave PAW DFT in our DFT code. rev-vdW-DF2 made the structures and vibrations, from starts that learned potentials proposed, and r²SCAN+rVV10, optB88-vdW and RPBE are single points on those structures. optB88-vdW is close kin to rev-vdW-DF2, so their agreement shows little. RPBE has no dispersion, so it binds large fragments too weakly, to the slab and to each other. A star marks what is adsorbed. Energies are electronic, with no zero-point energy unless they say so. PET-MAD ran with D3 dispersion. The slab is Ru100, with its lowest 50 atoms held, in a cell of 1.59 nm² by 25 Å, with a dipole correction. Its k-mesh is 2×2 shifted for structures and 3×3 shifted for energies, which are extrapolated from a Gaussian smearing of 0.2 eV. Each energy had a search for lower electronic states. rev-vdW-DF2's also tested for a magnet, and the other methods have spin only where it found one. In a bond or a structure the slab's atoms are marked (s) and the layer's (l), and z is from the slab's highest atom under the layer alone. Atoms count as bonded within 1.22 times the sum of their covalent radii plus 0.1 Å, and hollows of different stacking aren't told apart. Wavenumbers are with the slab held still, so by the reduced mass the stretch of a bond to one of its atoms is too low, by up to about half where that atom is much the lighter. The layer is held still too, so the stretch of a heavy atom's bond to one of its light atoms can be several times too low. The layer's copies are spectators, and whatever the equation names is added to them. Every structure has that same count, which stay whole on the slab but are arranged anew, and its energy is taken against the layer alone, as its own search arranged it, which needn't be the lowest way. What is added can squeeze the spectators into the rest of a small cell, which can cost more than on a wide face at this coverage. Only a metal atom that is added, bare or in a complex, may bond to spectators, and not if one of its ligands is their like. Any other bond to one counts as another species, and so as another step. Whether such a layer would form, or last at a process's temperature, isn't tested here. Each reactant and product is at its lowest found, in a cell of its own with the whole layer. But Ru(chd)(CO)3* was sought by landing the free molecule, so a lower form may lie behind a barrier. A path may pass through such a form, and the values still count from the given one.", "the_layer_alone_in_rev-vdW-DF2": {"copies_by_their_bonds": {"N to 3 Ru": 6}}, "search": "The learned potential PET-MAD began 18 scans and 40 guesses with the bonds half made, tried tops in 112 further arrangements of the spectators, and refined the lowest. DFT tried 2 of its lowest paths, and a lower one may exist. Moves between sites, of the spectators too, are taken to be faster than the step.", "known_errors": ["Against 15 barriers of small molecules on Ru, Rh, Ir and NiAl, derived from measurements (three are those of functionals that match molecular beams, one of them RPBE), the mean absolute error was 0.41 eV (46% of the mean size) in rev-vdW-DF2, 0.50 (55%) in r²SCAN+rVV10, 0.35 (39%) in optB88-vdW and 0.16 (18%) in RPBE. On average rev-vdW-DF2 put the 7 from the gas 0.56 eV (77%) too low, the 5 splittings on the surface 0.29 eV (31%) too low and the 3 recombinations 0.28 eV (22%) too high. In rev-vdW-DF2, 29 differences between them of over 0.2 eV (0.87 on average) were 58% off, and 86% had the right sign. So rev-vdW-DF2 missed our pass mark (0.2 eV and 25%, with differences under 50% off and 85% right in sign). RPBE met it. Trends between faces are barely tested. No measured case had a halogen, a precursor or a large ligand, or was on Mo or a silicide.", "In all 26 whole reactions that were checked against tabulated enthalpies (of metal halides, carbonyls and RuO₄), all four methods put the way from the gaseous precursor to the film too far uphill, by a mean 1.6 to 1.9 eV a molecule (47% to 57% of the mean size). Their spread doesn't show this error, and how it's shared among the steps is unknown.", "That check is of clean faces. Among spectators only two values were checked, water's binding among O on Ru and CO's barrier to burning among O on Rh (with 0.44 of a layer, against the measured 0.5), and the mean absolute error was 0.18 eV (20% of the mean size) in rev-vdW-DF2, 0.33 (37%) in r²SCAN+rVV10, 0.18 (21%) in optB88-vdW and 0.27 (30%) in RPBE. These are too few for a pass.", "A lower arrangement may exist. A fragment that is no step's reactant has seldom had such a start.", "Of 161 random states and tops on covered faces, a search twice as long from another seed found one lower by over 0.1 eV for 29 (18%), by 1.12 eV at most, and only a higher one for 25. It found one for 1 of the 2 that had none.", "In 14 random cases with no spin in the narrower cells, VASP's r²SCAN+rVV10 gave the saddles' heights over their two ends within 0.008 eV of this program's on average (1.0% of their mean size), and 0.04 eV at worst."], "outcome": "The top is a saddle that was converged on DFT's forces, with a negative curvature along its mode. DFT relaxations from its two sides gave the structures before and after it. Those could stop at 0.05 eV/Å, so either may be a shelf and no true minimum.", "top_above_the_reactants_eV": {"covered": {"rev-vdW-DF2": 0.66, "r²SCAN+rVV10": 0.59, "optB88-vdW": 0.74, "RPBE": 1.01, "range": "0.42 eV, 56% of their mean size (0.15 eV without RPBE)"}, "clean": {"rev-vdW-DF2": 0.54, "r²SCAN+rVV10": 0.52, "optB88-vdW": 0.59, "RPBE": 0.92}}, "top_above_the_free_molecule_eV": {"covered": {"rev-vdW-DF2": -2.58, "r²SCAN+rVV10": -3.19, "optB88-vdW": -2.26, "RPBE": 0.46, "range": "3.65 eV, 172% of their mean size (0.93 eV without RPBE)", "signs": "differ, but only by RPBE's"}, "clean": {"rev-vdW-DF2": -3.19, "r²SCAN+rVV10": -3.87, "optB88-vdW": -2.85, "RPBE": -0.27}}, "rise_of_the_top_from_the_clean_face_eV": {"rev-vdW-DF2": 0.61, "r²SCAN+rVV10": 0.68, "optB88-vdW": 0.6, "RPBE": 0.74, "range": "0.14 eV, 21% of their mean size (0.08 eV without RPBE)", "signs": "agree"}, "entrance": "PET-MAD pressed the molecule through the layer onto the slab and lifted it off in several ways, and DFT relaxed only the highest point of the lowest one or two, with the height of its centre held and springs that keep its bonds from stretching far, which can raise it. A point whose layer then moved by over 0.8 Å is passed over, so the easiest way in may be lower. It lay 3.8 Å from the slab, and at -0.43 eV against the free molecule in rev-vdW-DF2. So no clear barrier over the gas was seen, but the potential may hide one further in.", "rates": {"about": "By transition-state theory, at kT/h over the highest in free energy of the top and the two sides, with no tunnelling, diffusion or count of equivalent paths. Where two fragments meet, a constant is per site, and is to be multiplied by both coverages. The adsorbate's atoms vibrate harmonically on a rigid slab, with imaginary modes and those under 50 cm⁻¹ raised to that, which understates the entropy of what is loosely bound. They leave out the layer's own vibrations and the entropy of its arrangements. The products apart have no energy here, so no rise to them is counted.", "°C": [200, 300, 400], "forward": {"rev-vdW-DF2_zero_point_change_to_the_top_eV": -0.2, "rev-vdW-DF2_prefactor_over_the_top_at_300_°C_per_s": "2.9e+13", "log10_rate_constant_per_s": {"rev-vdW-DF2": [8.5, 9.4, 10.1], "r²SCAN+rVV10": [9.2, 10.0, 10.6], "optB88-vdW": [7.6, 8.7, 9.5], "RPBE": [4.8, 6.4, 7.5], "range": [4.4, 3.6, 3.1], "range_without_RPBE": [1.6, 1.3, 1.1]}}, "from_the_gas": {"about": "Of an ideal gas that is trapped at every collision, and then either leaves or takes this step, on 15 sites a nm². It assumes a free way to where the path begins, which may be a ready hole in the layer, so the real chance may be orders of magnitude lower.", "collisions_per_site_and_s_at_10_Pa": [5000.0, 4500.0, 4200.0], "log10_chance_per_collision_if_the_way_in_is_free": {"rev-vdW-DF2": [0.0, 0.0, 0.0], "r²SCAN+rVV10": [0.0, 0.0, 0.0], "optB88-vdW": [0.0, 0.0, 0.0], "RPBE": [-10.0, -9.4, -8.9], "range": [10.0, 9.4, 8.9], "range_without_RPBE": [0.0, 0.0, 0.0]}}}, "in_rev-vdW-DF2": {"apart": {"Ru(chd)(CO)3*": "Ru to 3 Ru; C to 3 Ru (×3); O to 1 Ru (×3)"}, "along_the_path": {"before": {"eV_against_the_top_on_the_structures_mesh": -0.12, "parting_C8–H9_Å": 1.14, "bonded": "Ru to 4 Ru; C to 1 Ru; C to 2 Ru (×2); H to 1 Ru (×2); O to 1 Ru (×2); C to 3 Ru"}, "top": {"eV_against_the_top_on_the_structures_mesh": 0.0, "parting_C8–H9_Å": 1.41, "bonded": "Ru to 4 Ru; C to 1 Ru (×2); C to 2 Ru (×2); H to 1 Ru; O to 1 Ru (×2); C to 3 Ru"}, "after": {"eV_against_the_top_on_the_structures_mesh": -0.53, "parting_C8–H9_Å": 2.35, "bonded": "Ru to 3 Ru; C to 1 Ru (×2); C to 2 Ru (×2); H to 1 Ru; H to 3 Ru; O to 1 Ru (×2); C to 3 Ru"}}, "at_the_top": {"bonds_to_the_slab_Å": {"Ru1–Ru(s)": [2.65, 2.72, 3.14, 3.14], "C4–Ru(s)": [2.33], "C6–Ru(s)": [2.33, 2.44], "C8–Ru(s)": [2.29], "H9–Ru(s)": [1.72], "C16–Ru(s)": [2.04, 2.47], "O17–Ru(s)": [2.33], "C18–Ru(s)": [2.08, 2.13, 2.25], "O19–Ru(s)": [2.24]}, "own_bonds_Å": {"Ru1–C2": 2.13, "C2–C4": 1.46, "C4–C6": 1.45, "C6–C8": 1.47, "C8–C11": 1.54, "Ru1–C14": 2.19, "C2–C14": 1.43, "C11–C14": 1.51, "Ru1–C16": 2.0, "C16–O17": 1.23, "Ru1–C18": 2.2, "C18–O19": 1.25, "Ru1–C20": 1.85, "C20–O21": 1.17}, "bader_charge_e": -1.23, "bader_charges_e": {"Ru1": 0.61, "C2": -0.09, "C4": -0.11, "C6": -0.17, "C8": -0.09, "C11": 0.06, "C14": -0.09, "C16": 0.57, "O17": -1.12, "C18": 0.37, "O19": -1.07, "C20": 0.88, "O21": -1.13}, "work_function_eV": {"the_layer_alone": 4.18, "with_it": 4.15}, "wavenumbers_cm-1": "720i 51 58 64 86 112 134 138 144 165 184 209 246 260 271 303 324 342 368 390 407 431 467 475 487 508 517 538 541 598 620 769 793 828 870 889 900 927 962 1035 1088 1099 1125 1161 1201 1244 1262 1317 1341 1362 1387 1408 1431 1534 1729 1920 2530 2891 2913 2989 3011 3046 3063", "to_the_nearest_spectators_Å": ["C18–N(l) 2.84", "H5–N(l) 3.10", "O17–N(l) 3.10"], "structure_Å": "Ru1 0.00 0.00 2.14; C2 1.67 -0.66 3.28; H3 1.38 -1.44 3.99; C4 2.64 -1.05 2.25; H5 2.98 -2.09 2.31; C6 3.65 -0.10 1.83; H7 4.70 -0.54 1.82; C8 3.62 1.31 2.25; H9 3.51 2.35 1.31; H10 4.61 1.65 2.57; C11 2.51 1.76 3.22; H12 2.02 2.68 2.84; H13 3.02 2.07 4.16; C14 1.48 0.72 3.59; H15 0.99 0.94 4.54; C16 -0.19 -1.93 1.66; O17 0.11 -3.03 2.10; C18 -0.53 2.00 1.39; O19 -0.59 3.07 2.03; C20 -1.29 0.02 3.48; O21 -2.15 0.07 4.26; Ru(s) -0.73 -1.13 -0.14; Ru(s) -2.00 1.23 0.05; Ru(s) 2.04 -1.05 0.00; Ru(s) 0.72 1.31 -0.13; Ru(s) 4.74 -1.05 -0.14; Ru(s) 3.42 1.28 -0.03; Ru(s) 0.66 -3.41 -0.13; Ru(s) -0.66 3.65 -0.13; N(l) -3.36 2.12 1.20; N(l) 3.27 -4.96 1.17; N(l) -2.04 -4.99 1.07"}}, "run_times": ["a search for a fragment's layers with the learned potential PET-MAD (162 atoms): 2,599 s on 16 vCPUs (AMD EPYC).", "anneals by molecular dynamics, and relaxations with a learned potential, and not DFT (112 atoms): 93 s on one shared H100.", "relaxations with a learned potential, and not DFT (112 atoms): 1 s on one shared H100.", "rev-vdW-DF2 relaxation of a slab in our DFT code, 4 runs (112 atoms): 84 to 139 s each on 16 vCPUs (AMD EPYC).", "rev-vdW-DF2 single point on a slab in our DFT code, with a search for lower electronic states, 4 runs (112 to 133 atoms): 97 to 1,168 s each on 16 vCPUs (AMD EPYC).", "a search for a fragment's poses with the learned potential PET-MAD (121 atoms): 662 s on 16 vCPUs (AMD EPYC).", "a search for a step's saddles with the learned potential PET-MAD, 2 runs (121 to 133 atoms): 1,558 to 1,608 s each on 16 vCPUs (AMD EPYC).", "a search for a fragment's poses among spectators with the learned potential PET-MAD (133 atoms): 1,433 s on 16 vCPUs (AMD EPYC).", "rev-vdW-DF2 search for a saddle and its ends in our DFT code, with the learned potential PET-MAD choosing the steps (133 atoms): 1,717 s on 16 vCPUs (AMD EPYC).", "r²SCAN+rVV10 single point on a slab in our DFT code, with a search for lower electronic states, 2 runs (112 to 133 atoms): 444 to 1,379 s each on 16 vCPUs (AMD EPYC, Intel Xeon).", "optB88-vdW single point on a slab in our DFT code, with a search for lower electronic states, 2 runs (112 to 133 atoms): 148 to 163 s each on 16 vCPUs (AMD EPYC).", "RPBE single point on a slab in our DFT code, with a search for lower electronic states, 2 runs (112 to 133 atoms): 119 to 122 s each on 16 vCPUs (AMD EPYC).", "rev-vdW-DF2 force constants of an adsorbate by finite differences in our DFT code, 4 runs (133 atoms): 1,138 to 2,981 s each on 16 vCPUs (AMD EPYC, Intel Xeon)."]}